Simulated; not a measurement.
{"formula": "C11H11ClFeSi", "space_group": "Cc", "property": "Mössbauer parameters", "of": {"nucleus": "57Fe"}, "method": {"name": "r²SCAN+rVV10", "program": "dft", "known_error": "In our tests its isomer shifts missed 37 measured ones by 0.07 mm/s on average, and its splittings were typically a quarter off, but far more in FeSi, FeP and FeSe and where d orbitals are nearly degenerate."}, "notes": ["The parameters are for atoms at rest. Velocities are for the γ ray of 14.41 keV. The splitting has the sign of eQVzz, for the excited level's tabulated quadrupole moment Q of +160 mb (Stone, IAEA, INDC(NDS)-0833, 2021).", "The isomer shift is against α-iron, at room temperature, from the density at the nucleus by a straight line that is fitted to the measured shifts of 37 sites.", "The remaining notes are on the crystal's structure and ground state.", "In a crystal of molecules, the gap in r²SCAN+rVV10 was typically 35 to 45% narrower than by G₀W₀ in our tests."], "structure": {"cell": {"a": 13.299, "b": 10.028, "c": 7.707, "beta": 95.12}, "sites": [["Fe", "4a", 0.001, 0.2278, -0.0017], ["Si", "4a", 0.1769, 0.2133, 0.8642], ["C", "4a", 0.0112, 0.0399, 0.911], ["C", "4a", 0.0154, 0.2783, 0.2582], ["C", "4a", 0.0523, 0.1348, 0.7948], ["C", "4a", 0.0645, 0.4089, 0.0338], ["C", "4a", 0.1062, 0.2234, 0.203], ["C", "4a", 0.1387, 0.3029, 0.0612], ["C", "4a", 0.2298, 0.318, 0.6985], ["C", "4a", 0.3814, 0.3173, 0.3184], ["C", "4a", 0.4075, 0.4304, 0.4254], ["C", "4a", 0.4691, 0.2773, 0.2379], ["C", "4a", 0.4895, 0.1073, 0.6539], ["H", "4a", 0.054, 0.0358, 0.485], ["H", "4a", 0.0633, 0.484, 0.933], ["H", "4a", 0.1421, 0.1323, 0.2512], ["H", "4a", 0.2371, 0.2603, 0.58], ["H", "4a", 0.181, 0.4038, 0.6658], ["H", "4a", 0.3045, 0.3553, 0.7451], ["H", "4a", 0.3083, 0.2701, 0.2998], ["H", "4a", 0.3582, 0.4837, 0.5053], ["H", "4a", 0.4245, 0.0444, 0.6649], ["H", "4a", 0.4738, 0.1908, 0.1552], ["H", "4a", 0.4729, 0.2608, 0.8598], ["Cl", "4a", 0.2779, 0.0621, 0.944]], "relaxed_in": "r²SCAN+rVV10", "starting_structure": "a measured one from the Crystallography Open Database"}, "values": {"sites": {"Fe": {"isomer_shift_mm_per_s": 0.39, "quadrupole_splitting_mm_per_s": 1.62, "Vzz_1e21_V_per_m2": 9.72, "asymmetry": 0.16, "Vzz_axis": "at 45° to its shortest bond (to C)"}}}, "ground_state": {"method": "r²SCAN+rVV10", "program": "dft", "energy_above_hull_meV_per_atom": 192, "magnetic_order": "none"}, "notes_on_the_results": {"notes": ["By Löwdin's projections, Fe's d orbitals hold 6.88 electrons, and dxy + dx²−y² − (dxz + dyz)/2 − dz² is +0.57, with z along the axis of Vzz. These counts move charge from anions to cations, so they compare only between sites with like neighbours, and to about 0.03 electron. A positive imbalance makes Vzz more positive, but uneven p orbitals, which aren't counted, often outweigh it."]}, "run_times": {"this_property": ["r²SCAN+rVV10 single point with electric field gradients (50 atoms, 80 k-points): 33 s on 16 vCPUs (Intel Xeon).", "r²SCAN+rVV10 single point (50 atoms, 80 k-points): 81 s on 16 vCPUs (Intel Xeon).", "Together these used 30 vCPU-minutes."]}}